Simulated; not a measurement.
{"material": "amorphous SiO₂/largely crystalline HfO₂ with an oxide layer of 50% Be and 50% Mg", "family": "dipole layers between amorphous silica and largely crystalline hafnia", "design": {"dopant": "Mg", "codopant": "Be", "share": 50}, "added_cations_1e14_per_cm2": {"Be": 3.63, "Mg": 3.63}, "method": "Learned potentials made this structure. NEP89 quenched the two films, and PET-MAD relaxed them, and then, with every mass set to 25 u, melted the middle of the stack at 5000 K, held it at 3200 K for 4.5 ps, cooled it to 1400 K in 9 ps and then to 100 K, and relaxed it. r²SCAN at 500 eV (PAW, Γ point, dipole correction) then relaxed it for up to 12 steps, towards 0.12 eV/Å. Atoms tagged 0 stayed where the potentials put them, and those tagged 2 moved as one body. The undoped stacks' and crystalline oxides' values were calculated beforehand in the DFT code, with the same PAW files. A threshold shift is the vacuum step of a blank, which is the same stack with a layer of HfO₂, less this stack's.", "check_against_measurements": "This method missed its check: for six elements, differences between mean shifts were 0.32 V off, where 0.25 was allowed and predicting no change gives 0.44. That supports a large change's direction, and not its size. The other quantities are unchecked. No measured shift was compared for Be.", "limits": "There is no silicon channel, gate metal or fixed charge, and the layer was put at the interface by hand. The potentials have no explicit long-range electrostatics. PET-MAD's energies favour large dipoles more than r²SCAN's do, so it probably exaggerates differences between layers. The slab's free faces can set its gap. The melt's height is fixed by an assumed volume for each oxide, which the added thickness mostly repeats.", "note": "This is one small glass. Its step scatters from glass to glass by 0.6 to 1.2 V, depending on the layer, so only the mean of many is a prediction. A state's shares are as the DFT code divides it among the atoms, and another division would give other shares.", "zero_of_the_shifts": "The blank only adds HfO₂ to HfO₂, which should shift nothing, yet its vacuum step lies 0.26 ± 0.05 V from that of the stack with no layer, for an unknown cause. So the zero of these shifts is unsure by about that much, and those from the blank were mostly more negative than the measured ones. This layer's mean shift is negative from the blank and positive from the stack with no layer, so the calculation doesn't show which way it moves a threshold.", "threshold_shift_of_all_cells_V": {"mean": -0.134, "standard_error": 0.073, "cells": 125, "mean_from_the_stack_with_no_layer": 0.137}, "r2SCAN": {"vacuum_step_hafnia_less_silica_eV": -1.501, "slab_gap_eV": 4.251, "highest_filled_state_shares": {"O": 0.95, "Si": 0.0, "Hf": 0.05, "Mg": 0.0, "Be": 0.0}, "lowest_empty_state_shares": {"O": 0.44, "Si": 0.0, "Hf": 0.54, "Mg": 0.01, "Be": 0.0}, "threshold_shift_V": 0.206, "largest_force_left_eV_per_angstrom": 0.117, "dopants": {"Be": {"effective_coordination_number": 3.3, "oxygen_bond_angstrom": 1.601, "share_of_its_oxygens_on_Si": 0.43, "share_of_its_oxygens_on_Hf": 0.71}, "Mg": {"effective_coordination_number": 4.22, "oxygen_bond_angstrom": 2.037, "share_of_its_oxygens_on_Si": 0.28, "share_of_its_oxygens_on_Hf": 0.83}}, "Si_O_Si_bridges": 41, "oxygens_on_one_Si": 14, "O_O_bonds": 0}, "structure_from_the_learned_potentials": {"cell_angstrom": [10.5, 10.5, 28.0], "elements": "O O Si O O O O Si O O O Si O O O Si O Si Si O O O O O O O Si O Si Si O O O Si O O Si O Si O Si O O O O Si O O Si O Si O O O O Si O O Si O O Si Si O O Si Si O Si Si O O O O Hf O O O O O O O O O Hf Hf O Hf Hf O O Hf O Hf O O O Hf O Hf Hf O O O O O O Hf Hf O O O Hf Hf O O Hf O Hf O O Hf O O O Hf O O O O Hf Hf O Hf O O O Hf O O O O Hf Hf O O Mg Be O O O Be Mg Mg Be Mg Be O O O", "tags": "1000100110000110010010110010011010101111100110011111001110000100111100112212111222122212111221121121212122212211121212112222122111122211211121211111111111111111", "positions_angstrom": [[6.329, 9.071, 10.028], [10.329, 9.98, 5.595], [3.38, 1.358, 6.298], [6.757, 5.049, 8.492], [0.915, 9.421, 10.014], [6.169, 8.656, 5.795], [4.841, 9.188, 7.977], [2.226, 9.051, 10.906], [0.461, 4.974, 16.741], [3.032, 5.545, 5.37], [8.821, 7.913, 5.671], [7.364, 7.682, 6.338], [7.902, 3.769, 6.523], [8.034, 7.135, 10.584], [2.916, 2.168, 10.39], [0.332, 0.782, 6.414], [10.494, 8.426, 7.703], [4.092, 2.109, 9.324], [10.331, 9.633, 8.793], [9.469, 2.91, 8.519], [3.757, 3.383, 14.062], [4.723, 3.605, 9.119], [4.601, 6.073, 10.01], [5.24, 0.953, 9.63], [10.488, 4.592, 6.815], [1.016, 7.548, 5.404], [10.161, 3.655, 9.783], [3.54, 8.05, 6.032], [9.413, 3.357, 6.959], [3.78, 6.622, 11.316], [0.088, 2.59, 10.926], [0.295, 0.471, 8.017], [8.234, 4.861, 12.441], [10.304, 8.426, 6.073], [3.387, 5.404, 12.342], [1.853, 0.997, 5.978], [10.37, 7.167, 13.769], [4.747, 7.714, 12.042], [2.671, 4.289, 13.296], [5.628, 1.539, 14.974], [6.825, 4.013, 12.532], [9.912, 2.078, 6.091], [6.963, 6.157, 6.035], [6.179, 4.41, 11.113], [1.017, 4.438, 9.286], [3.625, 4.202, 6.136], [1.872, 6.428, 7.536], [10.078, 6.684, 12.233], [7.672, 8.331, 9.488], [3.604, 9.582, 10.237], [5.6, 4.816, 9.663], [1.368, 7.623, 14.301], [3.558, 1.579, 7.905], [3.666, 2.724, 5.447], [5.282, 10.224, 13.088], [4.998, 9.842, 9.462], [2.098, 9.615, 12.442], [4.324, 0.111, 5.831], [2.386, 6.914, 6.052], [5.187, 4.408, 6.504], [7.48, 7.823, 7.938], [5.17, 8.573, 13.331], [4.714, 9.126, 6.376], [2.556, 3.998, 7.36], [9.573, 8.532, 14.114], [8.872, 5.957, 11.38], [6.274, 1.012, 13.527], [6.6, 2.356, 12.62], [6.7, 4.818, 6.881], [1.29, 4.928, 7.771], [7.731, 0.369, 13.742], [8.852, 9.472, 9.441], [6.423, 5.823, 22.566], [1.173, 8.577, 20.805], [10.237, 1.468, 16.048], [1.164, 5.85, 20.614], [10.212, 3.129, 14.906], [1.325, 1.862, 17.049], [6.622, 8.056, 13.888], [4.677, 8.579, 20.793], [4.675, 0.604, 20.608], [6.423, 0.573, 22.561], [3.268, 10.426, 15.498], [2.92, 5.825, 22.56], [9.926, 9.697, 21.103], [8.171, 1.86, 22.198], [2.891, 1.8, 18.933], [8.172, 7.109, 22.195], [2.587, 0.292, 17.484], [2.832, 4.602, 19.012], [0.918, 9.71, 16.627], [4.673, 1.862, 22.192], [4.672, 3.328, 20.803], [4.816, 2.143, 18.778], [6.214, 4.379, 19.013], [9.923, 8.262, 22.63], [5.335, 7.278, 17.843], [8.139, 0.253, 18.434], [6.421, 8.264, 22.617], [4.486, 5.431, 18.082], [4.672, 7.114, 22.187], [7.818, 7.551, 16.19], [6.42, 3.014, 22.627], [6.574, 9.695, 19.01], [1.169, 3.325, 20.802], [9.92, 5.82, 22.566], [8.179, 8.574, 20.805], [9.204, 6.158, 16.59], [9.918, 4.444, 21.095], [9.919, 3.012, 22.623], [7.981, 4.67, 16.909], [10.034, 4.373, 19.031], [8.131, 3.57, 18.518], [2.919, 4.445, 21.095], [10.396, 7.334, 17.825], [2.926, 8.264, 22.616], [1.731, 9.685, 14.412], [9.926, 0.572, 22.574], [7.969, 9.336, 14.952], [1.832, 4.998, 14.485], [2.92, 3.013, 22.622], [2.926, 9.697, 21.091], [8.178, 0.598, 20.617], [4.674, 5.849, 20.61], [6.894, 1.918, 18.489], [1.171, 1.861, 22.194], [2.927, 0.573, 22.559], [4.604, 3.454, 17.242], [2.42, 7.411, 10.926], [9.844, 9.743, 18.896], [5.178, 3.61, 15.285], [6.423, 4.446, 21.097], [8.169, 3.321, 20.803], [1.17, 7.111, 22.194], [2.956, 9.454, 18.905], [8.666, 0.056, 16.428], [8.17, 5.848, 20.613], [1.218, 5.804, 18.384], [0.438, 0.694, 14.256], [4.647, 0.617, 17.452], [1.168, 0.602, 20.613], [9.406, 2.006, 18.025], [6.429, 9.697, 21.092], [5.791, 7.467, 15.898], [5.984, 9.504, 15.947], [4.189, 7.986, 14.563], [0.962, 2.431, 18.934], [1.717, 2.674, 11.075], [2.756, 6.507, 17.342], [6.308, 4.529, 13.964], [9.286, 4.934, 10.212], [4.935, 0.23, 15.91], [0.1, 2.345, 13.109], [4.835, 8.973, 18.65], [0.102, 8.935, 17.79], [2.791, 6.562, 15.315], [0.451, 4.539, 15.194], [9.85, 5.93, 14.714], [4.789, 5.61, 15.937], [1.723, 3.27, 12.513]]}, "structure_after_r2SCAN": {"cell_angstrom": [10.5, 10.5, 28.0], "elements": "O O Si O O O O Si O O O Si O O O Si O Si Si O O O O O O O Si O Si Si O O O Si O O Si O Si O Si O O O O Si O O Si O Si O O O O Si O O Si O O Si Si O O Si Si O Si Si O O O O Hf O O O O O O O O O Hf Hf O Hf Hf O O Hf O Hf O O O Hf O Hf Hf O O O O O O Hf Hf O O O Hf Hf O O Hf O Hf O O Hf O O O Hf O O O O Hf Hf O Hf O O O Hf O O O O Hf Hf O O Mg Be O O O Be Mg Mg Be Mg Be O O O", "tags": "1000100110000110010010110010011010101111100110011111001110000100111100112212111222122212111221121121212122212211121212112222122111122211211121211111111111111111", "positions_angstrom": [[6.346, 9.148, 9.999], [10.329, 9.98, 5.595], [3.38, 1.358, 6.298], [6.757, 5.049, 8.492], [0.891, 9.442, 10.001], [6.169, 8.656, 5.795], [4.841, 9.188, 7.977], [2.237, 9.142, 10.838], [0.555, 5.256, 16.51], [3.032, 5.545, 5.37], [8.821, 7.913, 5.671], [7.364, 7.682, 6.338], [7.902, 3.769, 6.523], [8.024, 7.206, 10.537], [2.907, 2.163, 10.37], [0.332, 0.782, 6.414], [10.494, 8.426, 7.703], [4.091, 2.117, 9.318], [10.331, 9.633, 8.793], [9.469, 2.91, 8.519], [3.782, 3.519, 13.918], [4.723, 3.605, 9.119], [4.516, 6.152, 9.797], [5.27, 0.998, 9.608], [10.488, 4.592, 6.815], [1.016, 7.548, 5.404], [10.15, 3.708, 9.742], [3.54, 8.05, 6.032], [9.413, 3.357, 6.959], [3.827, 6.739, 11.162], [0.065, 2.655, 10.888], [0.295, 0.471, 8.017], [8.331, 4.905, 12.278], [10.304, 8.426, 6.073], [3.534, 5.541, 12.229], [1.853, 0.997, 5.978], [10.458, 7.385, 13.554], [4.851, 7.823, 11.81], [2.733, 4.462, 13.141], [5.662, 1.697, 14.702], [6.874, 4.152, 12.384], [9.912, 2.078, 6.091], [6.963, 6.157, 6.035], [6.136, 4.704, 11.076], [1.062, 4.409, 9.285], [3.625, 4.202, 6.136], [1.872, 6.428, 7.536], [10.143, 6.816, 12.053], [7.667, 8.392, 9.455], [3.593, 9.667, 10.145], [5.544, 4.888, 9.593], [1.455, 7.815, 14.081], [3.558, 1.579, 7.905], [3.666, 2.724, 5.447], [5.331, 10.384, 12.794], [5.015, 9.895, 9.428], [2.12, 9.793, 12.319], [4.324, 0.111, 5.831], [2.386, 6.914, 6.052], [5.187, 4.408, 6.504], [7.48, 7.823, 7.938], [5.268, 8.738, 13.063], [4.714, 9.126, 6.376], [2.556, 3.998, 7.36], [9.714, 8.8, 13.858], [8.928, 6.052, 11.25], [6.294, 1.177, 13.248], [6.583, 2.519, 12.341], [6.7, 4.818, 6.881], [1.29, 4.928, 7.771], [7.767, 0.572, 13.46], [8.842, 9.527, 9.406], [6.468, 6.187, 22.279], [1.218, 8.941, 20.519], [10.253, 1.798, 15.808], [1.21, 6.214, 20.327], [10.23, 3.436, 14.678], [1.388, 2.133, 16.744], [6.743, 8.278, 13.614], [4.722, 8.943, 20.507], [4.721, 0.968, 20.322], [6.469, 0.937, 22.275], [3.301, 10.601, 15.243], [2.966, 6.189, 22.273], [9.971, 10.061, 20.816], [8.217, 2.224, 21.912], [2.924, 2.068, 18.64], [8.217, 7.473, 21.909], [2.616, 0.548, 17.196], [2.875, 4.919, 18.734], [0.951, 9.952, 16.386], [4.718, 2.226, 21.906], [4.717, 3.692, 20.516], [4.852, 2.327, 18.515], [6.316, 4.786, 18.737], [9.968, 8.626, 22.344], [5.427, 7.546, 17.564], [8.18, 0.584, 18.146], [6.466, 8.628, 22.331], [4.563, 5.706, 17.828], [4.718, 7.478, 21.9], [7.93, 7.799, 15.908], [6.466, 3.378, 22.34], [6.597, 10.055, 18.728], [1.214, 3.689, 20.516], [9.965, 6.184, 22.279], [8.224, 8.938, 20.518], [9.267, 6.396, 16.393], [9.964, 4.808, 20.809], [9.965, 3.376, 22.336], [8.012, 4.914, 16.599], [10.023, 4.778, 18.738], [8.166, 3.897, 18.251], [2.965, 4.809, 20.809], [10.446, 7.647, 17.572], [2.972, 8.628, 22.33], [1.68, 9.901, 14.245], [9.972, 0.936, 22.288], [8.064, 9.572, 14.686], [1.906, 5.218, 14.3], [2.966, 3.377, 22.336], [2.971, 10.061, 20.805], [8.224, 0.962, 20.331], [4.719, 6.213, 20.323], [6.936, 2.252, 18.181], [1.216, 2.225, 21.908], [2.973, 0.937, 22.273], [4.658, 3.717, 17.058], [2.43, 7.51, 10.896], [9.88, 10.068, 18.619], [5.227, 3.759, 15.113], [6.468, 4.81, 20.81], [8.215, 3.685, 20.516], [1.215, 7.475, 21.908], [3.017, 9.756, 18.642], [8.694, 0.351, 16.153], [8.216, 6.212, 20.327], [1.305, 6.157, 18.106], [0.443, 0.963, 14.055], [4.687, 0.873, 17.151], [1.214, 0.966, 20.327], [9.472, 2.328, 17.777], [6.475, 10.061, 20.805], [5.905, 7.659, 15.627], [6.049, 9.708, 15.679], [4.318, 8.152, 14.304], [1.042, 2.749, 18.636], [1.725, 2.812, 10.957], [2.84, 6.84, 17.073], [6.427, 4.629, 13.847], [9.334, 5.06, 10.05], [4.983, 0.409, 15.622], [0.091, 2.592, 12.912], [4.897, 9.237, 18.344], [0.124, 9.226, 17.542], [2.914, 6.788, 15.051], [0.508, 4.821, 14.972], [9.909, 6.188, 14.521], [4.867, 5.816, 15.694], [1.74, 3.524, 12.326]]}, "run_times": ["melt and quench of 2 cells with the learned potential PET-MAD, 64 runs (160 atoms): 2,148 to 7,943 s each on 4 vCPUs (AMD EPYC, Intel Xeon).", "r²SCAN relaxation, 126 runs (160 atoms): 101 to 791 s each on 16 vCPUs (AMD EPYC, Intel Xeon).", "HSE06 single point, 4 runs (160 atoms): 426 to 880 s each on 16 vCPUs (AMD EPYC, Intel Xeon)."]}